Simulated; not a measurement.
{"formula": "Pu6VO12", "space_group": "R-3", "property": "relaxed structure and formation energy", "method": {"name": "r²SCAN", "program": "dft", "known_error": "On compounds of Pa to Cm in our tests, with or without rVV10, it missed over 50 measured formation enthalpies by 0.07 to 0.08 eV per atom and 147 volumes by 2.2% on average."}, "notes": ["A learned potential took the relaxation's first steps, and DFT finished it. No distortion of lower symmetry was looked for, except any that an order of spins or orbitals brings, so the crystal may be unstable against one.", "The values with spin–orbit coupling rest on a further run, with no atom moved and the spins started along c. All the others leave it out. With Pa to Cm we haven't tested the coupling's effect on the formation energy against measurement, and it can differ much between functionals and between programs.", "The hull is built from a list of measured and predicted phases of these elements, in the same method. Most of those were relaxed by a learned potential and then loosely by DFT, which in a few left the potential's cell as it was.", "In our tests the cohesive energies of 22 transition metals missed by 0.4 eV per atom on average, and a compound carries its elements' errors in proportion.", "In our tests the cohesive energies of Th to Cm missed by up to 1 eV per atom.", "The density takes Pu's mass number as 244.", "The states at the Fermi level are averaged over about 0.1 eV.", "A label such as O1 counts that element's sites, in the structure's order.", "Our list of phases has no other structure of this formula, so none was compared.", "A partly filled 5f shell has several states in r²SCAN, and a calculation can end in one that is up to 0.1 eV per atom above the lowest, with another gap and another ranking of the magnetic orders.", "The moments on plutonium are the spins alone, without the orbital moment, which opposes the spin and is usually as large or larger. The real moments on plutonium, and their order, may be quite different, or they may vanish.", "Plutonium has no stable isotope, so this crystal is radioactive.", "r²SCAN puts the filled 5f levels of plutonium too high and the empty ones too low, which can close a gap, and then makes its magnetic order unreliable.", "Without a U, r²SCAN can turn an insulating oxide or halide with moments into a metal.", "r²SCAN can give a metal moments that are too large, or that the real one lacks, and can choose the wrong order."], "structure": {"cell": {"a": 9.935, "c": 9.452}, "sites": [["Pu", "18f", 0.0528, 0.2583, 0.6591], ["V", "3a", 0, 0, 0], ["O", "18f", 0.0388, 0.228, 0.4047], ["O", "18f", 0.0423, 0.2011, 0.8961]], "relaxed_in": "r²SCAN", "before_relaxation": {"source": "a calculated one from the Alexandria database", "space_group": "R-3", "cell": {"a": 9.973, "c": 9.342}, "sites": [["Pu", "18f", 0.0512, 0.258, 0.6599], ["V", "3a", 0, 0, 0], ["O", "18f", 0.0362, 0.2243, 0.4009], ["O", "18f", 0.0439, 0.2038, 0.8955]]}}, "values": {"formation_energy_eV_per_atom": -3.393, "energy_above_hull_meV_per_atom": 46, "cohesive_energy_eV_per_atom": 6.46, "band_gap_eV": 0.0, "states_at_fermi_level_per_eV_per_atom": 0.85, "unenhanced_sommerfeld_coefficient_mJ_per_K2_per_mol_of_atoms": 2.01, "density_g_per_cm3": 10.53, "volume_Å3_per_atom": 14.17, "magnetic_order": "ferromagnetic", "kind_of_order_is_decided_in_this_method": true, "net_moment_μB_per_formula_unit": 29.0, "formation_energy_with_spin_orbit_eV_per_atom": -3.403, "band_gap_with_spin_orbit_eV": 0.0, "states_at_fermi_level_with_spin_orbit_per_eV_per_atom": 0.86, "dimensions_of_bonding": 3, "is_polar": false, "nearest_neighbours_Å": {"V–O": 2.07, "Pu–O": 2.25}, "neighbours": {"Pu": "7 O at 2.25 to 2.47 Å", "V": "6 O at 2.07 Å [VO₆ octahedron, angles 81 to 99°]", "O1": "4 Pu at 2.25 to 2.42 Å", "O2": "1 V at 2.07 Å and 3 Pu (1 at 2.30, 1 at 2.38 and 1 at 2.47 Å)"}, "shortest_distances_of_other_pairs_Å": {"Pu–V": 3.6, "Pu–Pu": 3.6}, "lowest_mixture_of_other_formulas": [{"formula": "Pu5O9", "space_group": "P-1", "share_of_atoms": 0.737, "formation_energy_eV_per_atom": -3.558, "structure_is_by_analogy": true}, {"formula": "PuVO3", "space_group": "Pnma", "share_of_atoms": 0.263, "formation_energy_eV_per_atom": -3.106, "structure_is_from": "the Materials Project"}], "energy_above_that_mixture_meV_per_atom": 46}, "notes_on_the_results": {"notes": ["Through its 7 O, Pu shares edges with 8 Pu and 1 V, and corners with 2 Pu and 1 V. Through its 6 O, V shares edges with 6 Pu, and corners with 6 Pu.", "The formation energy is relative to distorted δ-Pu (not its usual form, antiferromagnetic in r²SCAN, unlike the real metal), bcc V and O₂ molecules.", "A distortion to a lower symmetry strains the crystal by up to 0.6% and shifts atoms by up to 0.06 Å, which is averaged out in the structure that is given. Before that averaging, V has 6 O (4 at 2.04 and 2 at 2.13 Å); 1/3 of Pu has 7 O at 2.25 to 2.49 Å, 1/3 has 7 O at 2.24 to 2.45 Å and 1/3 has 7 O at 2.25 to 2.46 Å."]}, "run_times": {"relaxation_and_ground_state": ["The learned potential PET-OMat, first guess at the structure, which DFT may not use (19 atoms): 8 s on 4 vCPUs (Intel Xeon).", "r²SCAN single point, 2 runs (19 atoms, 54 k-points, spin-polarised): 85 s (light settings) and 7.3 min on 4 vCPUs (Intel Xeon).", "r²SCAN single point, 27 runs (spin-polarised): from 23 s (19 atoms, 81 k-points, light settings) to 18 min (38 atoms, 256 k-points) on 16 vCPUs, summing to 1.9 h.", "r²SCAN single point (76 atoms, 128 k-points, spin-polarised): 81 min on 32 vCPUs (Intel Xeon).", "r²SCAN relaxation, 5 runs (spin-polarised): from 3.3 min (19 atoms, 160 k-points, 9 steps) to 7.3 h (76 atoms, 48 k-points, 16 steps) on 16 vCPUs, summing to 9.0 h.", "r²SCAN single point with band energies, 4 runs (19 atoms, 392 k-points, spin-polarised): from 3.8 min (bands at 15 k-points) to 4.2 min (bands at 227 k-points) on 16 vCPUs (AMD EPYC), summing to 16 min.", "r²SCAN single point with density of states (19 atoms, 75 k-points, 600-point k-mesh for the density of states, spin-polarised): 76 s on 16 vCPUs (AMD EPYC).", "r²SCAN+SOC single point with density of states (19 atoms, 75 k-points, 600-point k-mesh for the density of states): 15 min on 16 vCPUs (AMD EPYC).", "Together these used 228 vCPU-hours."]}}